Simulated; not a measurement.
{"formula": "MoSe2", "space_group": "P6_3/mmc", "property": "a dopant's or impurity's charge states, levels and formation energy", "of": {"defect": "Ce on Mo's site"}, "series": ["Guests on Mo's site in MoSe2 (P6_3/mmc)", "Ce on Mo's site in different crystals"], "results": {"r²SCAN+rVV10": {"method": {"name": "r²SCAN+rVV10 supercell at one k-point, searched from several starting structures in PBEsol, corrected for its size, and set against HSE06's band edges, with the energies of the states that are stable or nearly so from a larger supercell of 114 atoms at four k-points", "program": "VASP 6.6.1 for the supercells and the alignment of the band edges, and our DFT code for the host's permittivities, gap in HSE06 and competing phases, with our own scripts for the search, the relaxations and the size correction", "known_error": "Levels of a 4f shell weren't checked against measurement. In r²SCAN, Eu's lay 1.1 and 2.9 eV nearer the valence band, in two crystals, than an empirical model of spectra puts them. Formation energies were checked only for 8 interstitial 3d metals in Si, and were 0.43 eV (16%) from measured ones on average, and mostly too low.", "formation_energies": "They are VASP's, all shifted by under 0.01 eV, which is our DFT code's difference from it on single points at a charge of −2, each with its own elements. That is because VASP's PAW files here are lighter."}, "values": {"host_band_gap_in_HSE06_eV": 1.39, "stable_charges": [0, -1, -2], "further_charges_may_be_stable": true, "transition_levels": [{"charges": "0/-1", "above_valence_band_eV": 0.23, "below_conduction_band_eV": 1.16}, {"charges": "-1/-2", "above_valence_band_eV": 0.63, "below_conduction_band_eV": 0.76}], "formation_energy_with_fermi_level_at_valence_band_top_eV": {"0": 0.32, "-1": 0.55, "-2": 1.18}, "formation_energy_with_fermi_level_in_mid_gap_eV": -0.22, "growth_for_these_energies": {"chemical_potentials_from_elements_at_0_K_eV": {"Ce": 0.0, "Mo": 0.0}}, "unpaired_electrons": {"0": null, "-1": 1, "-2": 0}, "capture_of_a_carrier": {"check_of_the_relaxation_energy": {"method": "r²SCAN+rVV10 in VASP, on its own structures, corrected for each cell's size", "in_the_first_supercell_at_one_k_point_eV": 0.04, "in_114_atoms_with_four_k_points_eV": 0.02}, "charge_before": -1, "captures": "electron", "zero_phonon_line_eV": 0.76, "relaxation_energy_eV": 0.04, "mean_phonon_energy_meV": null, "huang_rhys_factor": null, "classical_barrier_to_nonradiative_capture_eV": null, "emission_peak_if_radiative_eV": 0.72, "emission_width_at_300_K_eV": 0.11}}, "bader_charges": {"method": "Bader's partition of r²SCAN+rVV10's density in our DFT code, on VASP's structures and spins, in units of e. They are usually much smaller than formal charges.", "by_the_cell's_charge": {"0": {"guest": 1.56, "atom_that_it_replaces": 1.07, "nearest_neighbours": [{"element": "Se", "count": 6, "mean_charge": -0.62, "in_the_perfect_crystal": -0.53}]}, "−1": {"guest": 1.53, "atom_that_it_replaces": 1.07, "nearest_neighbours": [{"element": "Se", "count": 6, "mean_charge": -0.65, "in_the_perfect_crystal": -0.53}]}, "−2": {"guest": 1.5, "atom_that_it_replaces": 1.07, "nearest_neighbours": [{"element": "Se", "count": 6, "mean_charge": -0.68, "in_the_perfect_crystal": -0.53}]}}}, "second_code": {"method": "Our DFT code repeated the stable states in r²SCAN+rVV10 as single points on VASP's structures and spins, with its own PAW files and its own energies of the elements. It then searched each for a lower electronic state, with the spin free and the atoms held. The structures, the band edges, any change in a larger supercell and any hydrogen-like estimate are taken from the first calculation, so those aren't checked.", "levels_above_valence_band": {"(0/−1)": {"VASP_eV": 0.23, "dft_eV": 0.23, "difference_as_percent_of_the_gap": 0.4}, "(−1/−2)": {"VASP_eV": 0.63, "dft_eV": 0.63, "difference_as_percent_of_the_gap": 0.2}}, "formation_energy_from_the_elements_in_mid_gap": {"VASP_eV": -0.21, "dft_eV": -0.22, "difference_as_percent": -1.9}, "search_by_charge": {"0": "It found no state more than 0.05 eV lower.", "−1": "It found no state more than 0.05 eV lower.", "−2": "It found no state more than 0.05 eV lower."}}, "g0w0": {"method": "Our DFT code ran G₀W₀ from r²SCAN, without spin–orbit coupling, on the host's own cell, with a k-mesh of 5×5×2, and on the defect's closed shells, with the supercell's 54 sites and one k-point. A closed shell's quasiparticle gives the level with the atoms held, and our own code corrects that for the cell's size, taking its charge as a point. It also adds the change that treating the layers as dielectric slabs makes to r²SCAN+rVV10's level in that cell. VASP's energy of the relaxation that follows is added where an electron leaves, and subtracted where one arrives. A level that takes several electrons at once is the mean of its steps. These levels weren't converged in the cell's size or checked against measurements, and a d or f level can depend strongly on the functional from which G₀W₀ starts.", "host's_gap_eV": 1.3, "levels": {"(−1/−2)": {"r²SCAN+rVV10's_level_as_percent_of_HSE06's_gap": 45, "G₀W₀'s_level_above_its_valence_band_eV": 0.61, "as_percent_of_its_gap": 47, "steps": [{"from_charge": -2, "to_charge": -1, "G₀W₀'s_level_with_the_atoms_held_eV": 0.55, "r²SCAN+rVV10's_relaxation_energy_eV": 0.04, "change_in_a_larger_supercell_eV": 0.03}]}}}}, "HSE06": {"method": {"name": "HSE06 supercell at one k-point, with the atoms relaxed from where r²SCAN+rVV10 left them after a search in PBEsol, and corrected for its size, with r²SCAN+rVV10's changes of energy in a larger supercell of 114 atoms at four k-points", "program": "Our DFT code, after the semilocal runs in VASP 6.6.1, with our own scripts for the search, the relaxations and the size correction", "known_error": "Levels of a 4f shell weren't checked against measurement. In r²SCAN, Eu's lay 1.1 and 2.9 eV nearer the valence band, in two crystals, than an empirical model of spectra puts them."}, "values": {"host_band_gap_eV": 1.41, "stable_charges": [0, -1, -2], "transition_levels": [{"charges": "0/-1", "above_valence_band_eV": 0.11, "below_conduction_band_eV": 1.3}, {"charges": "-1/-2", "above_valence_band_eV": 0.52, "below_conduction_band_eV": 0.9}], "capture_of_a_carrier": {"check_of_the_relaxation_energy": {"method": "r²SCAN+rVV10 in VASP, on its own structures, corrected for each cell's size", "in_the_first_supercell_at_one_k_point_eV": 0.04, "in_114_atoms_with_four_k_points_eV": 0.02}, "charge_before": -1, "captures": "electron", "zero_phonon_line_eV": 0.9, "relaxation_energy_eV": 0.07, "mean_phonon_energy_meV": null, "huang_rhys_factor": null, "classical_barrier_to_nonradiative_capture_eV": null, "emission_peak_if_radiative_eV": 0.83, "emission_width_at_300_K_eV": 0.14}}}, "DD-RSH-CAM": {"method": {"name": "DD-RSH-CAM supercell at one k-point, with the atoms relaxed from where r²SCAN+rVV10 left them after a search in PBEsol, and corrected for its size, with r²SCAN+rVV10's changes of energy in a larger supercell of 114 atoms at four k-points", "program": "Our DFT code, after the semilocal runs in VASP 6.6.1, with our own scripts for the search, the relaxations and the size correction", "known_error": "Levels of a 4f shell weren't checked against measurement. In r²SCAN, Eu's lay 1.1 and 2.9 eV nearer the valence band, in two crystals, than an empirical model of spectra puts them."}, "values": {"host_band_gap_eV": 1.38, "stable_charges": [0, -1, -2], "transition_levels": [{"charges": "0/-1", "above_valence_band_eV": 0.12, "below_conduction_band_eV": 1.27}, {"charges": "-1/-2", "above_valence_band_eV": 0.51, "below_conduction_band_eV": 0.88}], "capture_of_a_carrier": {"check_of_the_relaxation_energy": {"method": "r²SCAN+rVV10 in VASP, on its own structures, corrected for each cell's size", "in_the_first_supercell_at_one_k_point_eV": 0.04, "in_114_atoms_with_four_k_points_eV": 0.02}, "charge_before": -1, "captures": "electron", "zero_phonon_line_eV": 0.88, "relaxation_energy_eV": 0.06, "mean_phonon_energy_meV": null, "huang_rhys_factor": null, "classical_barrier_to_nonradiative_capture_eV": null, "emission_peak_if_radiative_eV": 0.82, "emission_width_at_300_K_eV": 0.13}}}}, "agreement": "The functionals r²SCAN+rVV10, HSE06 and DD-RSH-CAM agree that this defect can turn negative (an acceptor level), and that it is stable at a charge of 0, −1 and −2. A level counts here however deep it is, and needn't dope the crystal. Further charges may be stable in r²SCAN+rVV10. Of the levels that can be compared, (0/−1) differs most: r²SCAN+rVV10, HSE06 and DD-RSH-CAM put it 17%, 8% and 9% of the way up their gaps, and differ by 9% of the gap. These results aren't independent: the hybrids start from r²SCAN+rVV10's structures and spins, or from each other's, and try no other charge, and r²SCAN+rVV10 takes HSE06's band edges.", "formation_energy_from_the_elements_in_mid_gap": {"about": "The guest comes from its element at 0 K, and any atom that it replaces returns to its own, so no compound limits their chemical potentials. The Fermi level is in the middle of HSE06's gap, and each method has its own lowest charge there. The elements have r²SCAN's structures and magnetic orders in each method, but for weak moments and moves worth under 0.05 eV, and any change that r²SCAN found in a larger supercell is added in each. Unless it's noted otherwise, the r²SCAN and rev-vdW-DF2 values are VASP's, shifted by our DFT code's difference from it on single points in r²SCAN. The HSE06 value comes from the same code and supercells as its levels, with no dispersion forces. The rev-vdW-DF2 value comes from single points in VASP on r²SCAN's structures and spins, at each charge within 0.5 eV of the lowest in r²SCAN. HSE06's and rev-vdW-DF2's formation energies haven't been checked against measurements. HSE06's value rests on elemental Ce and Mo, and a hybrid is poorly suited to a metal with partly filled d bands.", "r²SCAN+rVV10": {"program": "VASP, shifted towards our DFT code", "charge": -2, "energy_eV": -0.22}, "HSE06": {"program": "our DFT code", "charge": -2, "energy_eV": -0.79, "by_charge_with_fermi_level_at_valence_band_top_eV": {"0": -0.01, "−1": 0.1, "−2": 0.62}}, "rev-vdW-DF2": {"program": "VASP, shifted towards our DFT code", "charge": -2, "energy_eV": -0.03}, "agreement": {"on_the_sign": "too near zero to tell", "spread_eV": 0.76, "spread_as_percent_of_the_mean_size": 219}}, "explaining_quantities": {"about": "These are for the first supercell, and the charges that came out stable, except those whose energy is only an estimate. Each functional relaxes from the last one's structure, and stops once it's predicted to gain under 8 meV more (16 in r²SCAN, after its first step), so distances may be a few hundredths of an Å off its own minimum, or still the last one's. One k-point can split bonds that should be equal, by as much as 6% for a soft centre in a narrow gap, and so a splitting of that size doesn't show a real distortion. A guest's move off its site may be false too. Orbitals are Kohn–Sham ones at the supercell's one k-point, which misses the band edges, and count from that functional's own valence-band top with no correction for the cell's charge, so they aren't transition levels. The nearest atoms needn't all be bonded.", "host_band_edges_on_r²SCAN+rVV10's_structure_with_the_mean_potentials_aligned": {"r²SCAN+rVV10": {"valence_band_top_eV": 0.0, "conduction_band_bottom_eV": 0.98}, "HSE06": {"valence_band_top_eV": -0.24, "conduction_band_bottom_eV": 1.15}}, "host_static_permittivity_in_r²SCAN_principal_values": [6.8, 16.4, 16.4], "r²SCAN+rVV10": {"moments_and_shares": "within VASP's atomic spheres", "nearest_atoms_of_the_replaced_atom_Å": {"Se": [2.52, 2.52, 2.53, 2.53, 2.53, 2.53]}, "by_charge": {"0": {"is_settled": false, "no_atom_moved_in_this_functional": true, "nearest_atoms_Å": {"Se": [2.74, 2.74, 2.75, 2.75, 2.75, 2.76], "Mo": [3.37, 3.37, 3.39, 3.39, 3.39, 3.39]}, "guest_off_its_site_Å": 0.01, "largest_move_of_a_host_atom_Å": 0.24, "the_cell's_moment_μB": 2, "moment_on_the_guest_μB": 0.16, "highest_filled_orbital": {"eV": -0.2, "percent_on_the_guest": 5}, "lowest_empty_orbital": {"eV": 0.02, "percent_on_the_guest": 9}}, "-1": {"nearest_atoms_Å": {"Se": [2.73, 2.73, 2.73, 2.73, 2.73, 2.73], "Mo": [3.35, 3.36, 3.36, 3.36, 3.37, 3.38]}, "guest_off_its_site_Å": 0.01, "largest_move_of_a_host_atom_Å": 0.22, "the_cell's_moment_μB": 1, "moment_on_the_guest_μB": 0.1, "highest_filled_orbital": {"eV": 0.04, "percent_on_the_guest": 10}, "lowest_empty_orbital": {"eV": 0.25, "percent_on_the_guest": 11}}, "-2": {"no_atom_moved_in_this_functional": true, "nearest_atoms_Å": {"Se": [2.73, 2.73, 2.74, 2.75, 2.75, 2.75], "Mo": [3.34, 3.35, 3.35, 3.35, 3.36, 3.36]}, "guest_off_its_site_Å": 0.01, "largest_move_of_a_host_atom_Å": 0.22, "the_cell's_moment_μB": 0, "highest_filled_orbital": {"eV": 0.34, "percent_on_the_guest": 11}, "lowest_empty_orbital": {"eV": 1.24, "percent_on_the_guest": 0}}}}, "HSE06": {"moments_and_shares": "Hirshfeld's and Voronoi's, in our DFT code", "nearest_atoms_of_the_replaced_atom_Å": {"Se": [2.51, 2.51, 2.51, 2.51, 2.52, 2.52]}, "by_charge": {"0": {"nearest_atoms_Å": {"Se": [2.71, 2.71, 2.72, 2.72, 2.75, 2.75], "Mo": [3.36, 3.37, 3.39]}, "guest_off_its_site_Å": 0.02, "largest_move_of_a_host_atom_Å": 0.23, "the_cell's_moment_μB": 2, "moment_on_the_guest_μB": 0.2, "highest_filled_orbital": {"eV": -0.27, "percent_on_the_guest": 3}, "lowest_empty_orbital": {"eV": 0.38, "percent_on_the_guest": 9}}, "-1": {"nearest_atoms_Å": {"Se": [2.71, 2.71, 2.73, 2.73, 2.74, 2.74], "Mo": [3.33, 3.35, 3.35, 3.36]}, "guest_off_its_site_Å": 0.03, "largest_move_of_a_host_atom_Å": 0.22, "the_cell's_moment_μB": 1, "moment_on_the_guest_μB": 0.11, "highest_filled_orbital": {"eV": 0.0, "percent_on_the_guest": 8}, "lowest_empty_orbital": {"eV": 0.72, "percent_on_the_guest": 10}}, "-2": {"no_atom_moved_in_this_functional": true, "nearest_atoms_Å": {"Se": [2.72, 2.72, 2.73, 2.73, 2.73, 2.73], "Mo": [3.34, 3.35, 3.35, 3.35, 3.36, 3.36]}, "guest_off_its_site_Å": 0.01, "largest_move_of_a_host_atom_Å": 0.22, "the_cell's_moment_μB": 0, "highest_filled_orbital": {"eV": 0.33, "percent_on_the_guest": 9}, "lowest_empty_orbital": {"eV": 1.6, "percent_on_the_guest": 0}}}}, "DD-RSH-CAM": {"moments_and_shares": "Hirshfeld's and Voronoi's, in our DFT code", "nearest_atoms_of_the_replaced_atom_Å": {"Se": [2.51, 2.51, 2.52, 2.52, 2.52, 2.52]}, "by_charge": {"0": {"nearest_atoms_Å": {"Se": [2.71, 2.71, 2.72, 2.72, 2.74, 2.74], "Mo": [3.36, 3.36, 3.39, 3.39]}, "guest_off_its_site_Å": 0.01, "largest_move_of_a_host_atom_Å": 0.23, "the_cell's_moment_μB": 2, "moment_on_the_guest_μB": 0.17, "highest_filled_orbital": {"eV": -0.25, "percent_on_the_guest": 3}, "lowest_empty_orbital": {"eV": 0.37, "percent_on_the_guest": 8}}, "-1": {"nearest_atoms_Å": {"Se": [2.72, 2.72, 2.73, 2.73, 2.74, 2.74], "Mo": [3.33, 3.35, 3.35, 3.35, 3.4]}, "guest_off_its_site_Å": 0.02, "largest_move_of_a_host_atom_Å": 0.22, "the_cell's_moment_μB": 1, "moment_on_the_guest_μB": 0.1, "highest_filled_orbital": {"eV": 0.0, "percent_on_the_guest": 8}, "lowest_empty_orbital": {"eV": 0.67, "percent_on_the_guest": 10}}, "-2": {"no_atom_moved_in_this_functional": true, "nearest_atoms_Å": {"Se": [2.72, 2.72, 2.73, 2.73, 2.73, 2.73], "Mo": [3.34, 3.35, 3.35, 3.35, 3.36, 3.36]}, "guest_off_its_site_Å": 0.01, "largest_move_of_a_host_atom_Å": 0.22, "the_cell's_moment_μB": 0, "highest_filled_orbital": {"eV": 0.31, "percent_on_the_guest": 9}, "lowest_empty_orbital": {"eV": 1.59, "percent_on_the_guest": 0}}}}}, "structure": {"host": {"relaxed_in": "r²SCAN+rVV10", "relaxed_by": "our DFT code", "cell": {"a": 3.305, "c": 13.093}, "sites": [["Mo", "2c", "1/3", "2/3", 0.25], ["Se", "4f", "1/3", "2/3", 0.6234]], "starting_structure": "a calculated one from the Materials Project"}, "defect_in_r²SCAN+rVV10": {"supercell_vectors_Å": [[9.916, 0.0, 0.0], [4.958, 8.588, 0.0], [0.0, 0.0, 13.093]], "the_16_nearest_atoms_from_the_guest_by_charge_Å": {"0, not settled": [["Se", -1.82, -1.05, 1.76], ["Se", -1.82, -1.05, -1.76], ["Se", 1.83, -1.06, 1.76], ["Se", 1.83, -1.06, -1.76], ["Se", 0.0, 2.12, -1.76], ["Se", 0.0, 2.12, 1.76], ["Mo", 1.7, -2.91, 0.0], ["Mo", -1.66, 2.93, 0.0], ["Mo", -1.72, -2.92, 0.0], ["Mo", -3.39, -0.04, 0.0], ["Mo", 3.39, -0.05, 0.0], ["Mo", 1.65, 2.97, 0.0], ["Se", 3.27, 1.89, -1.64], ["Se", 3.27, 1.89, 1.64], ["Se", -3.3, 1.91, -1.63], ["Se", -3.3, 1.9, 1.63]], "-1": [["Se", 1.81, -1.03, 1.76], ["Se", 1.81, -1.03, -1.76], ["Se", -1.81, -1.03, -1.76], ["Se", -1.81, -1.03, 1.77], ["Se", 0.0, 2.1, -1.75], ["Se", 0.0, 2.1, 1.76], ["Mo", 3.35, 0.0, 0.0], ["Mo", -1.7, -2.9, 0.0], ["Mo", 1.67, 2.92, 0.0], ["Mo", -3.36, 0.0, 0.0], ["Mo", 1.72, -2.9, 0.0], ["Mo", -1.65, 2.95, 0.0], ["Se", 0.01, -3.79, -1.64], ["Se", 0.01, -3.79, 1.64], ["Se", -3.28, 1.92, -1.64], ["Se", -3.28, 1.92, 1.64]], "-2": [["Se", -1.8, -1.03, -1.78], ["Se", -1.8, -1.04, 1.78], ["Se", 0.02, 2.09, 1.78], ["Se", 1.82, -1.03, 1.78], ["Se", 1.82, -1.03, -1.78], ["Se", 0.01, 2.09, -1.78], ["Mo", -1.64, 2.91, 0.0], ["Mo", 1.7, -2.88, 0.0], ["Mo", -3.35, -0.01, 0.0], ["Mo", -1.68, -2.89, 0.0], ["Mo", 1.66, 2.92, 0.0], ["Mo", 3.36, -0.02, 0.0], ["Se", 0.02, -3.8, -1.64], ["Se", 0.01, -3.8, 1.64], ["Se", -3.29, 1.92, 1.64], ["Se", -3.29, 1.92, -1.64]]}}}, "notes": {"on all the methods": ["Charges from +2 to −2 were calculated, in a supercell of 54 atoms whose images lie 9.9 Å apart. There, at one mean-value k-point, away from Γ, VASP relaxed 34 defect structures with PBEsol, and then, with r²SCAN+rVV10, the best at each charge that the defect held. A relaxation stops, often at its first step in the second functional, once it is predicted to gain under 4 meV more in the first or 8 meV in the second (16 after its first step), and that gain is counted. One that runs out of steps may have up to 50 meV left. The size correction (after Kumagai and Oba) uses a static permittivity of 6.8 to 16.4 by axis. That correction takes the crystal as uniform, and served for the search's comparisons of sites, structures and spins in PBEsol and r²SCAN+rVV10, and for relaxation energies. For the formation energies and levels it was then replaced, in each functional and supercell, by a like correction for a Gaussian charge in a stack of dielectric slabs, one for each layer, with 0.6 Å of vacuum between them and the same overall permittivities. That includes a dipole across the nearest gap between layers, whose size was matched to the far atoms' potentials. None of the tests against measurements used the slabs. Of the structures in PBEsol, 12 began from random distortions, at charges of 0, −1 and −2. Where PBEsol left other forms near the best there, the lowest few were relaxed in r²SCAN+rVV10 too. That stage found no clearly lower state that is counted.", "An electron that might trap itself beside it wasn't sought.", "Only the nearest neighbours are listed, so longer bonds may be left out.", "Every value leaves out spin–orbit coupling, which in r²SCAN+rVV10 hardly changes the host's gap.", "The host was relaxed with its symmetry kept. On a coarser k-mesh that both codes took, VASP's gap with the supercell's PAW files differs from our DFT code's in HSE06 by −0.001 eV (−0.1%), and in DD-RSH-CAM by +0.014 eV (+1.0%).", "DD-RSH-CAM's share of exact exchange comes from the electronic permittivity in r²SCAN, and wasn't made self-consistent. Fitted to the screening in the random-phase approximation on r²SCAN's bands, its inverse range is 1.35 Å⁻¹.", "The search can still miss a lower structure. In 91 settled defects of a random sample, twelve further random starting structures at each charge that they held lowered the least energy at some Fermi level by over 0.1 eV in 11, in r²SCAN's first supercell. The median of those falls was 0.4 eV (17% of the gap), and the largest 1.9 eV. Counting unstable charges too, 27 of 424 states fell by over 0.1 eV. This record's values include no such further random structures.", "To scale any error here, 0.1 eV is 7.2% of this crystal's gap in HSE06. The tests and other runs of ours that the methods' notes cite mostly used earlier builds of the programs."], "on r²SCAN+rVV10": ["Aligned by the mean electrostatic potential, HSE06's valence-band top lies 0.24 eV below r²SCAN+rVV10's, and its conduction-band bottom 0.18 eV above r²SCAN+rVV10's, whose gap is 0.98 eV with the supercell's settings. Unless it is said below, a deep level stays put while those edges move, so its depth changes by that edge's shift.", "With r²SCAN+rVV10, VASP also relaxed the states that are stable or nearly so in a larger supercell, of 114 atoms whose images lie 14.4 Å apart, and corrected them likewise. That changed their energies by −0.20 eV at 0, −0.28 eV at −1 and −0.25 eV at −2. In that cell they and the perfect crystal were last relaxed with four k-points in place of one, which by itself changed their energies by up to 0.01 eV. The results include those changes, while the structures and the relaxation that follows a capture are the first cell's. Any other charge takes the change of the nearest one that was repeated. Counting from the valence-band top, the first cell alone gave (0/−1) at 0.30 eV; (−1/−2) at 0.60 eV. A still larger cell might move the formation energy by up to as much again, either way.", "At a charge of 0, with two unpaired electrons and 85% of the atoms' spin on six Mo and one Ce, it has 6 Se at 2.75 Å, where Mo had 6 Se at 2.53 Å. At a charge of −1, with one unpaired electron and 85% of the atoms' spin on four Mo and one Ce, it has 6 Se at 2.73 Å, where Mo had 6 Se at 2.53 Å. At a charge of −2, it has 6 Se at 2.74 Å, where Mo had 6 Se at 2.53 Å.", "At a charge of −1 the defect can capture an electron from the conduction-band bottom, which frees 0.76 eV. The atoms then move, by 0.8 amu^½ Å in mass-weighted distance, and give 0.04 eV to phonons, so the emission peaks at 0.72 eV. They relax too little within the cell for the phonons' energy to be told from noise, but by a classical estimate the band is 0.11 eV wide at half its height at 300 K. As it came, that energy is 22 meV, for a Huang–Rhys factor of 1.8, which is only for information. The two states' parabolas cross 3.3 eV up, which is the classical barrier to capture without light. Any error in HSE06's gap passes into these energies. This isn't the light of a transition within Ce's own d or f shells, which wasn't calculated. With so little relaxation the barrier can't be told from noise either. In our tests of an earlier version of this method in GaN, emission peaks were 0.15 to 0.9 eV too low, or 4 to 26% of its gap.", "Each layer's mean position in its plane was held, since in a supercell one defect can make whole layers slide, as it couldn't in a large crystal. Where Ce has a partly filled d or f shell, its levels are less sure, since r²SCAN misplaces such a shell. The spin isn't settled, since in the first supercell, with no unpaired electrons the charge of 0 lies only about 0.08 eV higher than with two. At a charge of +2 a state with two unpaired electrons lay lowest in PBEsol, but had some of its charge in a band. So the one that was kept, with no unpaired electrons, may be an excited state, and that charge more stable than it seems. Spin–orbit coupling is left out, though it is strong in the f shell of Ce.", "These numbers aren't settled, and are only for information. With the Fermi level at the valence-band top, the formation energy came out at 1.73 eV at a charge of +2.", "The formation energies count from the elements at 0 K, and not from a real growth, since a compound that limits that is held out so that predictions can be checked on it. So they don't tell how readily the defect forms, and may be below zero."], "on HSE06": ["Our DFT code then relaxed the perfect cell and six of the defect's structures in HSE06, on the same lattice but without dispersion forces. The perfect cell's atoms moved by up to 0.02 Å, which gained 0.16 eV, and the defect's structures were given the same moves beforehand. The valence-band top and the gap of 1.41 eV are HSE06's by our DFT code for the crystal's own cell, whose atoms were relaxed likewise, but on a k-mesh and with its symmetry kept. That widened the gap by 0.02 eV.", "At each structure's end our DFT code searched for a lower electronic state, with the net spin free. The atoms were held in that search, so it can miss a state that is lower only once they have moved. At a charge of +2 it found a state 0.25 eV lower, with a net moment of 0.0 μB, which isn't counted, since the host's atoms take moments in it.", "With r²SCAN+rVV10, VASP also relaxed the states that are stable or nearly so in a larger supercell, of 114 atoms whose images lie 14.4 Å apart, and corrected them likewise. That changed their energies by −0.20 eV at 0, −0.28 eV at −1 and −0.25 eV at −2. In that cell they and the perfect crystal were last relaxed with four k-points in place of one, which by itself changed their energies by up to 0.01 eV. HSE06 wasn't run in that cell, and its energies at those charges are given the same changes. Any other charge takes the change of the nearest one that was repeated.", "As the Fermi level rises through the gap, the defect's charge goes from 0 to −1, then −2. (0/−1) lies 0.11 eV above the valence-band top and 1.30 eV below the conduction-band bottom. (−1/−2) lies 0.52 eV above the valence-band top and 0.90 eV below the conduction-band bottom. No positive state was found to be stable in the gap (though the crossing (+2/0) lies only 0.42 eV inside the valence band).", "Counting from the valence-band top, the study from r²SCAN+rVV10's energies, in HSE06's gap of 1.39 eV on r²SCAN's structure, has (0/−1) at 0.23 eV; (−1/−2) at 0.63 eV.", "At a charge of 0, with two unpaired electrons and 77% of the atoms' spin on four Mo and one Ce, it has 6 Se at 2.71 to 2.75 Å, where Mo had 6 Se at 2.51 Å. At a charge of −1, with one unpaired electron and 58% of the atoms' spin on two Mo, it has 6 Se at 2.71 to 2.74 Å, where Mo had 6 Se at 2.51 Å. At a charge of −2, it has 6 Se at 2.73 Å, where Mo had 6 Se at 2.51 Å.", "The defect's own relaxation in HSE06 gained 0.01 eV at +2, 0.03 eV at 0, 0.03 eV at −1 and 0.00 eV at −2.", "At a charge of −1 the defect can capture an electron from the conduction-band bottom, which frees 0.90 eV. The atoms then move, by 1.2 amu^½ Å in mass-weighted distance, and give 0.07 eV to phonons, so the emission peaks at 0.83 eV. They relax too little within the cell for the phonons' energy to be told from noise, but by a classical estimate the band is 0.14 eV wide at half its height at 300 K. As it came, that energy is 24 meV, for a Huang–Rhys factor of 2.9, which is only for information. The two states' parabolas cross 2.5 eV up, which is the classical barrier to capture without light. Any error in HSE06's gap passes into these energies. This isn't the light of a transition within Ce's own d or f shells, which wasn't calculated. With so little relaxation the barrier can't be told from noise either. This hybrid's light, as it's calculated here, wasn't checked against measurement.", "Each layer's mean position in its plane was held, since in a supercell one defect can make whole layers slide, as it couldn't in a large crystal. Where Ce has a partly filled d or f shell, its levels are less sure, since its starting structures and spins come from semilocal functionals, and a hybrid too can misplace such a shell. Spin–orbit coupling is left out, though it is strong in the f shell of Ce."], "on DD-RSH-CAM": ["Our DFT code then relaxed the perfect cell and six of the defect's structures in DD-RSH-CAM, on the same lattice but without dispersion forces. The perfect cell's atoms moved by up to 0.02 Å, which gained 0.14 eV, and the defect's structures were given the same moves beforehand. The valence-band top and the gap of 1.38 eV are DD-RSH-CAM's by our DFT code for the crystal's own cell, whose atoms were relaxed likewise, but on a k-mesh and with its symmetry kept. That widened the gap by 0.02 eV. DD-RSH-CAM's share of exact exchange falls from 100% at short range to 8% at long range, which is the inverse of the crystal's electronic permittivity, and is half way between at 0.4 Å. Where a band edge is made of d levels whose shell isn't full, DD-RSH-CAM's gap can be far too wide: by 1 to 3 eV in the monoxides from MnO to NiO (Liu et al., 2020, J. Phys.: Condens. Matter 32, 015502). In our tests it is 0.7 eV too wide in TiO₂, whose shell is empty, and in LiCoO₂, whose cobalt has no moment, it is 6.5 eV where HSE06 gives 4.2.", "At each structure's end our DFT code searched for a lower electronic state, with the net spin free. The atoms were held in that search, so it can miss a state that is lower only once they have moved. At a charge of +2 it found a state 0.19 eV lower, with a net moment of 0.0 μB, which isn't counted, since the host's atoms take moments in it. At a charge of −2 that search didn't finish.", "With r²SCAN+rVV10, VASP also relaxed the states that are stable or nearly so in a larger supercell, of 114 atoms whose images lie 14.4 Å apart, and corrected them likewise. That changed their energies by −0.20 eV at 0, −0.28 eV at −1 and −0.25 eV at −2. In that cell they and the perfect crystal were last relaxed with four k-points in place of one, which by itself changed their energies by up to 0.01 eV. DD-RSH-CAM wasn't run in that cell, and its energies at those charges are given the same changes. Any other charge takes the change of the nearest one that was repeated.", "As the Fermi level rises through the gap, the defect's charge goes from 0 to −1, then −2. (0/−1) lies 0.12 eV above the valence-band top and 1.27 eV below the conduction-band bottom. (−1/−2) lies 0.51 eV above the valence-band top and 0.88 eV below the conduction-band bottom. No positive state was found to be stable in the gap (though the crossing (+2/0) lies only 0.36 eV inside the valence band).", "Counting from the valence-band top, the study from r²SCAN+rVV10's energies, in HSE06's gap of 1.4 eV, has (0/−1) at 0.23 eV; (−1/−2) at 0.63 eV. That puts (0/−1) 1.16 eV and (−1/−2) 0.76 eV below HSE06's conduction-band bottom.", "At a charge of 0, with two unpaired electrons and 77% of the atoms' spin on four Mo and one Ce, it has 6 Se at 2.71 to 2.74 Å, where Mo had 6 Se at 2.51 Å. At a charge of −1, with one unpaired electron and 68% of the atoms' spin on three Mo, it has 6 Se at 2.73 Å, where Mo had 6 Se at 2.51 Å. At a charge of −2, it has 6 Se at 2.73 Å, where Mo had 6 Se at 2.51 Å.", "The defect's own relaxation in DD-RSH-CAM gained 0.01 eV at +2, 0.02 eV at 0, 0.02 eV at −1 and 0.00 eV at −2.", "At a charge of −1 the defect can capture an electron from the conduction-band bottom, which frees 0.88 eV. The atoms then move, by 1.1 amu^½ Å in mass-weighted distance, and give 0.06 eV to phonons, so the emission peaks at 0.82 eV. They relax too little within the cell for the phonons' energy to be told from noise, but by a classical estimate the band is 0.13 eV wide at half its height at 300 K. As it came, that energy is 25 meV, for a Huang–Rhys factor of 2.5, which is only for information. The two states' parabolas cross 2.7 eV up, which is the classical barrier to capture without light. Any error in DD-RSH-CAM's gap passes into these energies. This isn't the light of a transition within Ce's own d or f shells, which wasn't calculated. With so little relaxation the barrier can't be told from noise either. This hybrid's light, as it's calculated here, wasn't checked against measurement.", "Each layer's mean position in its plane was held, since in a supercell one defect can make whole layers slide, as it couldn't in a large crystal. Where Ce has a partly filled d or f shell, its levels are less sure, since its starting structures and spins come from semilocal functionals, and a hybrid too can misplace such a shell. Spin–orbit coupling is left out, though it is strong in the f shell of Ce."]}, "run_times": ["HSE06 single point, with a search for lower states, in our DFT code, 2 runs (54 atoms): 254 to 351 s each on 8 vCPUs (AMD EPYC, Intel Xeon).", "HSE06 relaxation, with a search for lower states, in our DFT code, 7 runs (54 atoms): 194 to 4,215 s each on 8 vCPUs (AMD EPYC, Intel Xeon).", "HSE06 band edges of the host in our DFT code (6 atoms): 7 s on 16 vCPUs (AMD EPYC).", "HSE06 relaxation of the host's own cell in our DFT code (6 atoms): 10 s on 8 vCPUs (AMD EPYC).", "HSE06 band edges of the host in our DFT code (6 atoms): 25 s on 8 vCPUs (Intel Xeon).", "DD-RSH-CAM single point, with a search for lower states, in our DFT code, 2 runs (54 atoms): 360 to 367 s each on 8 vCPUs (AMD EPYC, Intel Xeon).", "DD-RSH-CAM relaxation, with a search for lower states, in our DFT code, 7 runs (54 atoms): 278 to 6,483 s each on 8 vCPUs (AMD EPYC, Intel Xeon).", "DD-RSH-CAM band edges of the host in our DFT code (6 atoms): 7 s on 16 vCPUs (AMD EPYC).", "DD-RSH-CAM relaxation of the host's own cell in our DFT code (6 atoms): 13 s on 8 vCPUs (AMD EPYC).", "DD-RSH-CAM band edges of the host in our DFT code (6 atoms): 30 s on 8 vCPUs (Intel Xeon).", "HSE06 single point of a reference in our DFT code, 2 runs (1 atoms): 11 to 15 s each on 8 vCPUs (AMD EPYC).", "r²SCAN+rVV10 single point, with a search for lower states, in our DFT code, 4 runs (54 atoms): 124 to 1,301 s each on 8 vCPUs (AMD EPYC, Intel Xeon).", "r²SCAN+rVV10 single point of a reference in our DFT code, 2 runs (1 atoms): 4 s each on 8 vCPUs (AMD EPYC).", "G₀W₀ of the host in our DFT code (6 atoms): 16 s on 16 vCPUs (AMD EPYC).", "G₀W₀ of a doped supercell in our DFT code (54 atoms): 112 s on 16 vCPUs (Intel Xeon)."]}